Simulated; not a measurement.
{"formula": "VMo3Se8", "space_group": "P-6m2", "property": "electric field gradients and quadrupole couplings", "method": {"name": "r²SCAN+rVV10", "program": "dft", "known_error": "In our tests on 74 crystals, none a known magnet or with a U, 83 quadrupole couplings lay typically 10% from the measured ones, but small ones can be far off, and in four salts with nearly degenerate d orbitals Fe's Mössbauer splittings were mostly 1.6 to 3 times too large."}, "notes": ["The gradients are for atoms at rest. Vzz is the tensor's principal value of largest size. A coupling is the size of eQVzz/h, for the isotope's tabulated quadrupole moment Q (Stone, IAEA, INDC(NDS)-0833, 2021). A site's number counts its element's sites in the structure's order.", "The gradients are those of the magnetic state, whose order, uneven filling of the orbitals or slight distortion can give a site a gradient or an asymmetry that the structure's symmetry forbids. Where it makes a site's atoms differ, the largest is given. An NQR line leaves out the hyperfine field of that order, which would split it.", "The remaining notes are on the crystal's structure and ground state.", "r²SCAN+rVV10 can give a metal moments that are too large, or that the real one lacks, and can choose the wrong order."], "caution": "The crystal's structure or ground state is in some doubt; see the notes after the results.", "values": {"sites": {"V": {"Vzz_1e21_V_per_m2": -5.4, "asymmetry": 0.0, "Vzz_axis": "along c", "isotope": "51V", "quadrupole_coupling_size_MHz": 6.79, "highest_NQR_line_MHz": 1.46}, "Mo1": {"Vzz_1e21_V_per_m2": -7.2, "asymmetry": 0.0, "isotope": "95Mo", "quadrupole_coupling_size_MHz": 3.83, "highest_NQR_line_MHz": 1.15}, "Mo2": {"Vzz_1e21_V_per_m2": -7.11, "asymmetry": 0.0, "isotope": "95Mo", "quadrupole_coupling_size_MHz": 3.78, "highest_NQR_line_MHz": 1.14}, "Se1": {"Vzz_1e21_V_per_m2": -10.7, "asymmetry": 0.0}, "Se2": {"Vzz_1e21_V_per_m2": -10.2, "asymmetry": 0.0}, "Se3": {"Vzz_1e21_V_per_m2": -10.6, "asymmetry": 0.0}, "Se4": {"Vzz_1e21_V_per_m2": -10.3, "asymmetry": 0.0}}}, "structure": {"cell": {"a": 3.315, "c": 26.051}, "sites": [["V", "1a", 0, 0, 0], ["Mo", "1d", "1/3", "2/3", 0.5], ["Mo", "2g", 0, 0, 0.2496], ["Se", "2g", 0, 0, 0.4365], ["Se", "2h", "1/3", "2/3", 0.0609], ["Se", "2i", "2/3", "1/3", 0.1862], ["Se", "2i", "2/3", "1/3", 0.3131]], "relaxed_in": "r²SCAN+rVV10", "starting_structure": "a calculated one, made by putting other elements into a structure from the Materials Project or the Crystallography Open Database and relaxing it with the learned potential PET-OMat"}, "ground_state": {"method": "r²SCAN+rVV10", "program": "dft", "energy_above_hull_meV_per_atom": 3, "magnetic_order": "ferromagnetic", "kind_of_order_is_decided_in_this_method": false}, "notes_on_the_results": {"notes": ["By Löwdin's projections, V's d orbitals hold 3.83 electrons, and dxy + dx²−y² − (dxz + dyz)/2 − dz² is −0.11, with z along the axis of Vzz. These counts move charge from anions to cations, so they compare only between sites with like neighbours, and to about 0.03 electron. A positive imbalance makes Vzz more positive, but uneven p orbitals, which aren't counted, often outweigh it.", "At Mo1, Mo2, Se1, Se2, Se3 and Se4, a coarser mesh of k-points may change the gradient by up to a quarter, or by 0.04 × 10²¹ V/m² where it is small.", "The remaining notes are on the crystal's structure and ground state.", "The magnetic order is undecided, since the lowest states are too close to rank with confidence.", "The V ions lie on a symmetry axis and, by a rough count from the net moment, may have their d level partly filled, and no run started from a Jahn–Teller distortion that alternates from ion to ion. So r²SCAN+rVV10 could have missed a gap that needs such a distortion, or an order of the orbitals or charges.", "The ground state's bands, in r²SCAN+rVV10, touch or overlap only slightly, and that functional can close a real gap."]}, "run_times": {"this_property": ["r²SCAN+rVV10 single point with electric field gradients, 2 runs (12 atoms, spin-polarised): 53 s (450 k-points) and 66 s (1,083 k-points) on 16 vCPUs (AMD EPYC).", "r²SCAN+rVV10 single point (12 atoms, 450 k-points, spin-polarised): 81 s on 16 vCPUs (AMD EPYC).", "Together these used 53 vCPU-minutes."]}}